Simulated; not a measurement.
{"formula": "ScAgGe", "space_group": "P-62m", "property": "Seebeck coefficient against doping and temperature", "of": {"carriers": "holes"}, "method": {"name": "Boltzmann equation at a constant relaxation time, on r²SCAN's bands with spin–orbit coupling", "program": "The DFT code and BoltzTraP2 26.3.1", "known_error": "In our tests on six undoped semimetals at 300 K, it had the wrong sign in four, and missed the measured coefficients by 9 to 177 μV/K. In later tests with the DFT code on ScAs and WSi₂, whose bands overlap by over 1 eV, it had the right signs, and missed their small coefficients by up to 7 μV/K. Our only test on a doped crystal whose bands overlap by over 0.1 eV in r²SCAN was Cu₃SbSe₄, which is really a semiconductor, and there it missed measured coefficients by up to 340 μV/K."}, "notes": ["BoltzTraP2 interpolated the bands from 543 k-points that symmetry leaves distinct, and misses further points near the edges by about 1 meV.", "Each mass is that of one parabolic band with as many holes and the same conductivity or Seebeck coefficient. Those are of the holes alone, and count the undoped crystal's own among them.", "The values without an axis are for grains of all orientations side by side.", "While one sign of carrier conducts, the coefficient depends on how the relaxation time changes with energy, and not on its length. The second set of values has scattering in proportion to the density of states, which in doped crystals missed measurements by more, nearly always falling short, and sometimes had the wrong sign. Among undoped semimetals it had the measured sign in CoSi, NbP, NbAs, TaAs and ScAs, but on r²SCAN's bands not in Fe₂VAl.", "Doping only moves the Fermi level in the static crystal's bands, which is crude at 10²¹ per cm³. Phonon drag and polarons are left out, and whether the crystal can be so doped or so heated isn't calculated."], "caution": "Some of these results are doubtful; see the notes after them.", "structure": {"cell": {"a": 6.886, "c": 4.027}, "sites": [["Sc", "3f", 0.4163, 0, 0], ["Ag", "3g", 0.746, 0, 0.5], ["Ge", "1a", 0, 0, 0], ["Ge", "2d", "1/3", "2/3", 0.5]], "relaxed_in": "r²SCAN", "starting_structure": "a calculated one from the Materials Project"}, "values": {"net_doping_per_cm3": [1e+18, 1e+19, 1e+20, 1e+21], "seebeck_coefficient_microvolt_per_K": {"300 K": [-16, -16, -13, 38], "600 K": [-3, -2, 2, 50], "900 K": [12, 12, 17, 56]}, "seebeck_coefficient_with_scattering_by_density_of_states_microvolt_per_K": {"300 K": [-17, -17, -16, 50], "600 K": [4, 4, 8, 43], "900 K": [18, 19, 21, 39]}, "seebeck_coefficient_by_axis_microvolt_per_K": {"a": {"300 K": [-8, -8, -2, 49], "600 K": [15, 15, 22, 65], "900 K": [29, 30, 35, 73]}, "c": {"300 K": [-20, -20, -18, 30], "600 K": [-13, -12, -9, 39], "900 K": [1, 1, 5, 44]}}, "conductivity_over_relaxation_time_1e18_per_ohm_m_s": {"300 K": [35, 35, 34, 43], "600 K": [39, 39, 39, 48], "900 K": [44, 44, 45, 54]}, "conductivity_over_relaxation_time_by_axis_1e18_per_ohm_m_s": {"a": {"300 K": [18, 18, 18, 28], "600 K": [21, 21, 21, 31], "900 K": [25, 25, 26, 34]}, "c": {"300 K": [70, 69, 67, 73], "600 K": [75, 75, 74, 82], "900 K": [83, 83, 83, 92]}}, "undoped_seebeck_coefficient_microvolt_per_K": {"300 K": -16, "600 K": -3, "900 K": 12}, "undoped_seebeck_coefficient_with_scattering_by_density_of_states_microvolt_per_K": {"300 K": -17, "600 K": 4, "900 K": 18}, "undoped_seebeck_coefficient_by_axis_microvolt_per_K": {"a": {"300 K": -8, "600 K": 15, "900 K": 29}, "c": {"300 K": -20, "600 K": -13, "900 K": 1}}, "undoped_conductivity_over_relaxation_time_1e18_per_ohm_m_s": {"300 K": 35, "600 K": 39, "900 K": 44}, "undoped_conductivity_over_relaxation_time_by_axis_1e18_per_ohm_m_s": {"a": {"300 K": 18, "600 K": 21, "900 K": 25}, "c": {"300 K": 70, "600 K": 75, "900 K": 83}}, "undoped_carriers_of_each_sign_per_cm3": {"300 K": 2.7e+20, "600 K": 3.8e+20, "900 K": 5.1e+20}, "fermi_level_below_the_valence_band_top_eV": {"300 K": [0.22, 0.23, 0.24, 0.34], "600 K": [0.22, 0.23, 0.24, 0.35], "900 K": [0.23, 0.23, 0.24, 0.34]}, "conductivity_mass_in_electron_masses": {"300 K": [0.42, 0.42, 0.45, 0.68], "600 K": [0.51, 0.52, 0.54, 0.68], "900 K": [0.59, 0.6, 0.61, 0.7]}, "seebeck_mass_in_electron_masses": {"300 K": [0.72, 0.73, 0.81, 1.6], "600 K": [0.98, 0.99, 1.0, 1.4], "900 K": [1.1, 1.1, 1.2, 1.3]}, "highest_power_factor_over_relaxation_time_1e10_W_per_m_K2_s": {"300 K": 6.4, "600 K": 12, "900 K": 17}, "doping_at_that_power_factor_per_cm3": {"300 K": 1e+21, "600 K": 1e+21, "900 K": 1e+21}, "seebeck_coefficient_at_that_power_factor_microvolt_per_K": {"300 K": 38, "600 K": 50, "900 K": 56}, "overlap_of_these_bands_eV": 0.3}, "ground_state": {"method": "r²SCAN", "program": "dft", "energy_above_hull_meV_per_atom": 0, "magnetic_order": "none"}, "notes_on_the_results": {"notes": ["The undoped crystal's own electrons and holes change the coefficient by 10 μV/K or more up to 10²⁰ per cm³ at 300 K, up to 10²¹ at 600 K and up to 10²¹ at 900 K, and the second set's often at heavier doping and lower temperature too. Those values, of which some even have their sign reversed, hang on the overlap, and on giving electrons and holes the same relaxation time. r²SCAN can close a real gap. HSE06 gives these bands no gap.", "The bands have an overlap of 0.30 eV, against an overlap of 0.31 eV without spin–orbit coupling. A narrow gap or an overlap can change much with the method, and these results with it.", "Within 0.3 eV of their top, the valence bands have maxima at a point near k = (0, 0, 0.11) (2 valleys) and at Γ (one valley, 0.25 eV lower). Here k is in the reciprocal axes of the conventional cell. Valleys with a barrier of under 15 meV between them count as one.", "If the real crystal has a gap, even HSE06 may leave it too narrow or closed, since the structure was relaxed without one, which can move the bonds that set it.", "The undoped values hang on the overlap, and the coefficient above all on the assumption that electrons and holes have the same relaxation time. At 600 K the two sets disagree even in its sign, so the bands alone don't settle it.", "The highest power factor is sought among the dopings of 10¹⁷ to 10²¹ per cm³ that give the coefficient the carriers' own sign, and leave the Fermi level within 0.5 eV of the overlap. At 300, 600 and 900 K it is still rising at one of those limits. At 300, 600 and 900 K its coefficient is under 100 μV/K in size, so the carriers' own conduction of heat would leave a poor thermoelectric."]}, "run_times": {"this_property": ["r²SCAN+SOC single point with band energies, 4 runs (9 atoms, 360 k-points): from 30 s (bands at 35 k-points) to 76 s (bands at 224 k-points) on 16 vCPUs (AMD EPYC), summing to 3.9 min.", "BoltzTraP2, band interpolation and Boltzmann transport (9 atoms, 24 bands, 543 irreducible k-points): 31 s on 4 vCPUs (AMD EPYC).", "BoltzTraP2, band interpolation and search for valleys (9 atoms, 24 bands, 543 irreducible k-points): 23 s on 4 vCPUs (AMD EPYC).", "Together these used 66 vCPU-minutes."]}}